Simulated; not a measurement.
{"formula": "K2TlAlO4", "space_group": "I-4", "property": "relaxed structure and formation energy", "method": {"name": "r²SCAN", "program": "dft", "known_error": "On oxides and halides in our tests, it missed measured formation enthalpies by 0.07 eV per atom and volumes by 1% on average. Its competing phases and elements may have used any of our builds. Put on one zero, their energies agreed within 0.13 meV per atom in nine of ten, but about one magnetic run in fifty ended in another state."}, "notes": ["A learned potential took the relaxation's first steps, and DFT finished it. No distortion of lower symmetry was looked for, except any that an order of spins or orbitals brings, so the crystal may be unstable against one.", "The values with spin–orbit coupling rest on a further run, with no atom moved. All the others leave it out.", "The hull is built from a list of measured and predicted phases of these elements, in the same method. Most of those were relaxed by a learned potential and then loosely by DFT, which in a few left the potential's cell as it was.", "Without spin–orbit coupling, which lowers free atoms of Tl, Pb, Bi and Po, the cohesive energy is too high.", "A label such as K1 counts that element's sites, in the structure's order.", "The formation energy is relative to bcc K, hcp Tl, fcc Al and O₂ molecules.", "Our list of phases has no other structure of this formula, so none was compared.", "The gap in r²SCAN is typically 20 to 30% too narrow, by our tests."], "values": {"formation_energy_eV_per_atom": -1.921, "energy_above_hull_meV_per_atom": 75, "cohesive_energy_eV_per_atom": 4.26, "band_gap_eV": 2.33, "gap_is_direct": false, "least_direct_gap_eV": 2.55, "density_g_per_cm3": 4.71, "volume_Å3_per_atom": 16.47, "magnetic_order": "none", "formation_energy_with_spin_orbit_eV_per_atom": -1.915, "band_gap_with_spin_orbit_eV": 2.33, "least_direct_gap_with_spin_orbit_eV": 2.55, "dimensions_of_bonding": 3, "is_polar": false, "nearest_neighbours_Å": {"Al–O": 1.77, "Tl–O": 2.14, "K–O": 2.62}, "neighbours": {"K1": "8 O (4 at 2.62 and 4 at 3.39 Å)", "K2": "8 O (4 at 2.80 and 4 at 3.32 Å)", "Tl": "4 O at 2.14 Å [TlO₄ tetrahedron, angles 103 to 123°]", "Al": "4 O at 1.77 Å [AlO₄ tetrahedron, angles 105 to 119°]", "O": "1 Al at 1.77 Å, 1 Tl at 2.14 Å (Al–O–Tl 126°) and 4 K (2 at 2.62 to 2.80 and 2 at 3.32 to 3.39 Å)"}, "shortest_distances_of_other_pairs_Å": {"K–K": 3.5, "K–Tl": 3.5, "K–Al": 3.5, "Tl–Al": 3.5}, "lowest_mixture_of_other_formulas": [{"formula": "KAlO2", "space_group": "Pbca", "share_of_atoms": 0.5, "formation_energy_eV_per_atom": -2.811, "structure_is_from": "the Materials Project"}, {"formula": "KTlO2", "space_group": "R-3m", "share_of_atoms": 0.5, "formation_energy_eV_per_atom": -1.182, "structure_is_from": "the Materials Project"}], "energy_above_that_mixture_meV_per_atom": 75}, "structure": {"cell": {"a": 5.856, "c": 7.684}, "sites": [["K", "2a", 0, 0, 0], ["K", "2c", 0, 0.5, 0.25], ["Tl", "2b", 0, 0, 0.5], ["Al", "2d", 0, 0.5, 0.75], ["O", "8g", 0.1489, 0.2851, 0.6333]], "relaxed_in": "r²SCAN", "before_relaxation": {"source": "a calculated one from the Alexandria database", "space_group": "I-4", "cell": {"a": 5.877, "c": 8.04}, "sites": [["K", "2a", 0, 0, 0], ["K", "2c", 0, 0.5, 0.25], ["Tl", "2b", 0, 0, 0.5], ["Al", "2d", 0, 0.5, 0.75], ["O", "8g", 0.1484, 0.2839, 0.6358]]}}, "notes_on_the_results": {"notes": ["Through its 4 O, Tl shares corners with 4 Al. Through its 4 O, Al shares corners with 4 Tl. That count leaves out K.", "No moments survive from a start with parallel spins.", "The band gap is indirect, from a point near k = (0.29, 0.58, 0.25) to Γ. The least direct gap lies at Γ. Here k is in the reciprocal axes of the conventional cell."]}, "run_times": {"relaxation_and_ground_state": ["The learned potential PET-MAD, first guess at the structure, which DFT may not use (8 atoms): 15 s on 4 vCPUs (AMD EPYC).", "r²SCAN single point, 3 runs (8 atoms): from 8 s (4×4×4 k-mesh) to 15 s (7×7×7 k-mesh) on 4 vCPUs (Intel Xeon), summing to 38 s.", "r²SCAN relaxation (8 atoms, 4×4×4 k-mesh, 6 steps): 20 s on 4 vCPUs (Intel Xeon).", "r²SCAN single point with band energies, 2 runs (8 atoms, 4×4×4 k-mesh): 12 s (bands at 20 k-points) and 19 s (bands at 74 k-points) on 4 vCPUs (Intel Xeon).", "r²SCAN+SOC single point with band energies (8 atoms, 4×4×4 k-mesh, bands at 11 k-points): 18 s on 4 vCPUs (Intel Xeon).", "Together these used 8.1 vCPU-minutes."]}}